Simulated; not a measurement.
{"formula": "RbTl2ZnCl5", "space_group": "I4/mcm", "property": "Bader charges", "method": {"name": "r²SCAN+rVV10, with Bader's analysis of the density", "program": "our DFT code", "known_error": "In our tests on over 100 crystals, our DFT code's and VASP's mean charges of an element differed by 0.01 e in the median, and by about 0.3 e at most, in perchlorates, where our DFT code's match a calculation with all the electrons."}, "notes": ["A Bader charge is not an oxidation state: in a salt it's usually smaller, and in an alloy it also counts how the atoms share the space.", "Our own script averages the atoms' charges, and gives any maximum of the density on a bond between two like atoms of a non-metal or metalloid to those atoms.", "The values leave out spin–orbit coupling.", "The remaining notes are on the crystal's structure and ground state.", "Without spin–orbit coupling, the gap in r²SCAN+rVV10 of a halide of Tl or Pb is typically about 10% too narrow.", "With spin–orbit coupling a gap in r²SCAN+rVV10 is usually too narrow, so it needn't be nearer the real one than the gap without."], "structure": {"cell": {"a": 8.321, "c": 14.403}, "sites": [["Rb", "4a", 0, 0, 0.25], ["Tl", "8h", 0.1576, 0.6576, 0], ["Zn", "4b", 0, 0.5, 0.25], ["Cl", "4c", 0, 0, 0], ["Cl", "16l", 0.1524, 0.6524, 0.3456]], "relaxed_in": "r²SCAN+rVV10", "starting_structure": "a calculated one from the Alexandria database"}, "values": {"mean_charges_e": {"Rb": 0.88, "Tl": 0.75, "Zn": 1.16, "Cl": -0.71}, "mean_basin_volumes_Å3": {"Rb": 27.3, "Tl": 28.9, "Zn": 12.1, "Cl": 30.4}}, "ground_state": {"method": "r²SCAN+rVV10", "program": "our DFT code", "energy_above_hull_meV_per_atom": 0, "magnetic_order": "none"}, "run_times": {"this_property": ["Our DFT code, r²SCAN+rVV10 single point with Bader charges (18 atoms, 75 k-points): 72 s on 4 vCPUs (Intel Xeon)."]}}